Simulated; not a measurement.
{"formula": "BiTeO4", "space_group": "C2", "property": "Seebeck coefficient against doping and temperature", "of": {"carriers": "electrons"}, "method": {"name": "Boltzmann equation at a constant relaxation time, on HSE06's bands with spin–orbit coupling, as our own script fitted them to its levels and r²SCAN's", "program": "The DFT code and BoltzTraP2 26.3.1", "known_error": "In our only tests with gaps over 1 eV in r²SCAN, on three oxides and TiCoSb, whose gaps reach 2.2 eV, it fell short of all 14 measured coefficients, typically by a third. Our checks add no k-points between the lines that a note describes, so a value can occasionally be off by several times what they show, above all where many bands cross near an edge, as in a supercell."}, "notes": ["Each mass is that of one parabolic band with as many electrons and the same conductivity or Seebeck coefficient.", "The values without an axis are for grains of all orientations side by side. In so low a symmetry the axes are the conductivity's principal ones, which are found anew at each doping and temperature.", "While one sign of carrier conducts, the coefficient depends on how the relaxation time changes with energy, and not on its length. The second set of values has scattering in proportion to the density of states, which in doped crystals missed measurements by more, nearly always falling short, and sometimes had the wrong sign.", "Doping only moves the Fermi level in the static crystal's bands, which is crude at 10²¹ per cm³. Phonon drag and polarons are left out, and whether the crystal can be so doped or so heated isn't calculated.", "The remaining notes are on the crystal's structure and ground state.", "With spin–orbit coupling a gap in r²SCAN is usually too narrow, so it needn't be nearer the real one than the gap without."], "values": {"net_doping_per_cm3": [1e+18, 1e+19, 1e+20, 1e+21], "seebeck_coefficient_microvolt_per_K": {"300 K": [-492, -297, -134, -64], "600 K": [-622, -426, -243, -103], "900 K": [-693, -495, -302, -129]}, "seebeck_coefficient_with_scattering_by_density_of_states_microvolt_per_K": {"300 K": [-431, -236, -65, -17], "600 K": [-525, -328, -141, -34], "900 K": [-594, -397, -205, -62]}, "seebeck_coefficient_by_axis_microvolt_per_K": {"best conducting": {"300 K": [-489, -294, -132, -73], "600 K": [-624, -428, -248, -113], "900 K": [-702, -504, -312, -137]}, "second": {"300 K": [-505, -311, -149, -43], "600 K": [-632, -434, -243, -78], "900 K": [-679, -481, -285, -106]}, "third": {"300 K": [-484, -288, -120, -56], "600 K": [-602, -405, -222, -96], "900 K": [-677, -480, -288, -127]}}, "conductivity_over_relaxation_time_1e18_per_ohm_m_s": {"300 K": [0.031, 0.31, 2.8, 19], "600 K": [0.025, 0.25, 2.3, 17], "900 K": [0.02, 0.2, 1.9, 15]}, "conductivity_over_relaxation_time_by_axis_1e18_per_ohm_m_s": {"best conducting": {"300 K": [0.057, 0.56, 5.1, 37], "600 K": [0.044, 0.44, 4.2, 34], "900 K": [0.036, 0.36, 3.5, 30]}, "second": {"300 K": [0.021, 0.21, 2.0, 13], "600 K": [0.019, 0.19, 1.8, 11], "900 K": [0.015, 0.15, 1.4, 9.7]}, "third": {"300 K": [0.017, 0.16, 1.4, 7.1], "600 K": [0.012, 0.11, 1.0, 6.5], "900 K": [0.0084, 0.083, 0.79, 5.8]}}, "fermi_level_above_the_conduction_band_bottom_eV": {"300 K": [-0.08, -0.02, 0.07, 0.21], "600 K": [-0.23, -0.11, 0.02, 0.2], "900 K": [-0.42, -0.24, -0.06, 0.17]}, "conductivity_mass_in_electron_masses": {"300 K": [0.9, 0.91, 0.99, 1.5], "600 K": [1.1, 1.1, 1.2, 1.6], "900 K": [1.4, 1.4, 1.5, 1.9]}, "seebeck_mass_in_electron_masses": {"300 K": [0.99, 0.99, 1.1, 2.2], "600 K": [1.4, 1.4, 1.5, 1.9], "900 K": [1.6, 1.6, 1.6, 1.7]}, "highest_power_factor_over_relaxation_time_1e10_W_per_m_K2_s": {"300 K": 8.7, "600 K": 20, "900 K": 27}, "doping_at_that_power_factor_per_cm3": {"300 K": 7e+20, "600 K": 6e+20, "900 K": 6e+20}, "seebeck_coefficient_at_that_power_factor_microvolt_per_K": {"300 K": -79, "600 K": -134, "900 K": -168}, "with_a_coefficient_of_at_least_100_microvolt_per_K": {"highest_power_factor_over_relaxation_time_1e10_W_per_m_K2_s": {"300 K": 6.6}, "doping_at_that_power_factor_per_cm3": {"300 K": 3e+20}, "seebeck_coefficient_at_that_power_factor_microvolt_per_K": {"300 K": -101}}, "gap_of_these_bands_eV": 3.54}, "structure": {"cell": {"a": 12.788, "b": 5.608, "c": 10.306, "beta": 114.56}, "sites": [["Bi", "2a", 0, 0, 0], ["Bi", "2b", 0, 0.0673, 0.5], ["Bi", "4c", 0.2251, 0.5085, 0.0986], ["Te", "4c", -0.0006, 0.552, 0.2493], ["Te", "4c", 0.2328, 0.6301, 0.6354], ["O", "4c", 0.0685, 0.767, 0.4058], ["O", "4c", 0.0784, 0.331, 0.9065], ["O", "4c", 0.1003, 0.6675, 0.1662], ["O", "4c", 0.0989, 0.3019, 0.3584], ["O", "4c", 0.1033, 0.7924, 0.874], ["O", "4c", 0.111, 0.4527, 0.6699], ["O", "4c", 0.1833, 0.9416, 0.6541], ["O", "4c", 0.1849, 0.148, 0.1585]], "relaxed_in": "r²SCAN", "starting_structure": "a calculated one from the Alexandria database"}, "ground_state": {"method": "r²SCAN", "program": "dft", "energy_above_hull_meV_per_atom": 0, "magnetic_order": "none"}, "notes_on_the_results": {"notes": ["The bands are r²SCAN's, corrected by a fit to HSE06's own levels at 36 k-points. Near the edges the fit misses a point that is left out of it by about 5 meV, on average.", "The bands have a gap of 3.54 eV, against a gap of 2.82 eV in r²SCAN with spin–orbit coupling.", "Within 0.3 eV of their bottom, the conduction bands have minima at the zone-boundary point k = (1, 0, 0) (one valley). Here k is in the reciprocal axes of the conventional cell. Valleys with a barrier of under 15 meV between them count as one. Where two bands cross, the interpolation can make the crossing look like a valley.", "The sums count the calculated bands' states within 1.2 eV of the band edges, with BoltzTraP2's limit on the Fermi function's argument (fd._FD_XMAX) set to 60. For the second set, our script finds the mean squared velocity at each energy in bins of 0.005 meV, on up to eight randomly shifted k-meshes.", "BoltzTraP2 interpolated the bands from 938 k-points that symmetry leaves distinct, and misses further points near the edges by about 1 meV. The crystal's lattice planes lie up to 9.4 Å apart, so each k-point near a band edge was put on a line of 12 across the zone, at right angles to those planes. As a check, the sums were repeated with lines of half as many, and with a Fourier series that is smoother from one line to the next, each time with other random shifts. That changes the given tables of Seebeck coefficients and conductivities by 1% or less, with a coefficient's size taken as at least 86 μV/K and at most 500.", "The highest power factor is sought among the dopings of 10¹⁷ to 10²¹ per cm³ that give the coefficient the carriers' own sign, and leave the Fermi level within 0.5 eV of the gap. At 300 K its coefficient is under 100 μV/K in size, so the carriers' own conduction of heat would leave a poor thermoelectric.", "The remaining notes are on the crystal's structure and ground state.", "Without spin–orbit coupling, a wide gap in r²SCAN of an oxide of Bi is typically within about 10% of the measured edge of absorption."]}, "run_times": {"this_property": ["r²SCAN+SOC single point with band energies, 10 runs (24 atoms, 30 k-points): from 27 s (bands at 6 k-points) to 1.9 min (bands at 64 k-points) on 16 vCPUs (AMD EPYC), summing to 11 min.", "Gaussian-process model of a hybrid's correction to the bands, 3 runs: 2 to 5 s each on 4 vCPUs (Intel Xeon), summing to 11 s.", "HSE06+SOC single point with band energies, 4 runs (24 atoms, 12 k-points, light settings): from 1.8 min (bands at 6 k-points) to 2.4 min (bands at 9 k-points) on 32 vCPUs (AMD EPYC), summing to 8.5 min.", "r²SCAN+SOC single point with band energies, 8 runs (24 atoms, 30 k-points): from 1.8 min (bands at 69 k-points) to 6.8 min (bands at 68 k-points) on 16 vCPUs (Intel Xeon), summing to 26 min.", "BoltzTraP2, band interpolation and Boltzmann transport, 3 runs (24 atoms, 30 bands): from 24 s (938 irreducible k-points) to 33 s (704 irreducible k-points) on 4 vCPUs (AMD EPYC), summing to 84 s.", "BoltzTraP2, band interpolation and search for valleys (24 atoms, 30 bands, 396 irreducible k-points): 4 s on 4 vCPUs (AMD EPYC).", "Together these used 15 vCPU-hours."]}}